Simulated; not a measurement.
{"formula": "PdPtAuBi", "space_group": "F-43m", "property": "plasma frequency and Fermi velocity", "method": {"name": "r²SCAN", "program": "The DFT code and BoltzTraP2 26.3.1", "known_error": "In our tests on 28 metals, its plasma frequencies missed the measured ones by 13% in the median and were mostly too high, most of all in the magnets Fe and FeSn, at 1.7 and 2.6 times the measured."}, "notes": ["BoltzTraP2 interpolated the bands from 104 irreducible k-points. The sums over the Fermi surface are at 300 K, without spin–orbit coupling. The plasma frequency is Drude's, unscreened. All electrons are taken to have one mean free path λ, which isn't calculated. Correlations that make electrons heavier are left out."], "values": {"plasma_frequency_eV": 5.69, "rms_fermi_velocity_1e5_m_per_s": 6.56, "resistivity_times_mean_free_path_1e-16_ohm_m2": 11.1}, "structure": {"cell": {"a": 6.651}, "sites": [["Pd", "4a", 0, 0, 0], ["Pt", "4b", 0.5, 0.5, 0.5], ["Au", "4c", 0.25, 0.25, 0.25], ["Bi", "4d", 0.75, 0.75, 0.75]], "relaxed_in": "r²SCAN", "starting_structure": "a calculated one from the Alexandria database"}, "ground_state": {"method": "r²SCAN", "program": "dft", "energy_above_hull_meV_per_atom": 109, "magnetic_order": "none"}, "notes_on_the_results": {"notes": ["On their own k-mesh, these sums have 0.53 states per eV and atom at the Fermi level."]}, "run_times": {"this_property": ["r²SCAN single point with band energies, 3 runs (4 atoms, 9×9×9 k-mesh): from 12 s (bands at 45 k-points) to 23 s (bands at 320 k-points) on 4 vCPUs, summing to 51 s.", "BoltzTraP2, band interpolation and Boltzmann transport, 2 runs (4 atoms, 2 bands): 7 s (45 irreducible k-points) and 7 s (104 irreducible k-points) on 4 vCPUs (Intel Xeon).", "Together these used 4.3 vCPU-minutes."]}}